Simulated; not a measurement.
{"formula": "CaNb2S4", "space_group": "Pbcm", "property": "spin–orbit splittings at the band edges", "method": {"name": "r²SCAN with spin–orbit coupling", "program": "dft", "known_error": "In our tests on 11 semiconductors with no atom heavier than tellurium, r²SCAN's split-off energies were typically 5% under the measured ones (in Carrier and Wei, arXiv:cond-mat/0403409), while its gaps are usually too narrow, and its spin splittings have had only one test against measurement (Sakano et al., arXiv:1205.3005)."}, "notes": ["The bands, and so the gap, were made self-consistent with spin–orbit coupling, with no atom moved.", "The crystal has an inversion, which with time reversal keeps every level twofold, so no band's spins are split.", "Coordinates of k are in the reciprocal axes of the conventional cell."], "values": {"r²SCAN_gap_without_the_coupling_eV": 0.76, "r²SCAN_gap_with_the_coupling_eV": 0.76, "valence_top_at": "Γ", "conduction_bottom_at": "near k = (0, 0, 0.44)", "valence_spin_splitting_meV": 0, "valence_spin_splitting_coefficient_α_eV_Å": 0, "conduction_spin_splitting_meV": 0, "conduction_spin_splitting_coefficient_α_eV_Å": 0}, "structure": {"cell": {"a": 5.851, "b": 14.197, "c": 6.751}, "sites": [["Ca", "4d", 0.1826, 0.0025, 0.25], ["Nb", "4c", 0.3366, 0.25, 0], ["Nb", "4d", 0.1689, 0.7499, 0.25], ["S", "4d", 0.4949, 0.6401, 0.25], ["S", "4d", 0.5025, 0.8601, 0.25], ["S", "8e", 0.0002, 0.1397, 0.5006]], "relaxed_in": "r²SCAN", "starting_structure": "a guess, made by putting other elements into another crystal's structure, and relaxing or resizing it with learned potentials"}, "ground_state": {"method": "r²SCAN", "program": "dft", "energy_above_hull_meV_per_atom": 0, "magnetic_order": "none"}, "notes_on_the_results": {"notes": ["Without the coupling, neither edge is a threefold level that lies clear of the other bands, so no split-off energy is given.", "The remaining notes are on the crystal's structure and ground state.", "At its size, the gap in r²SCAN is typically 20 to 40% too narrow, by our tests, and can be under half the real one."]}, "run_times": {"this_property": ["r²SCAN+SOC single point with band energies (28 atoms, 24 k-points, with a search for the band edges over many further k-points): 50 s on 16 vCPUs (AMD EPYC)."]}}